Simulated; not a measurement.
{"material": "amorphous La₀.₈Sn₀.₂O₁.₆ on GaN", "family": "amorphous insulators on GaN and silicon carbide", "design": {"channel": "GaN", "host": "La", "guest": "Sn", "share": 0.2, "nitrogen": 0}, "what": "one cell of amorphous La₀.₈Sn₀.₂O₁.₆", "formula": "La28Sn7O56", "method": "Quenched from the melt with the learned potential PET-MAD, which also gave the vibrations, and relaxed with its cell in r²SCAN (our DFT code). The gap with vibrations is from one snapshot, so its difference from the gap at rest is noisy. A gap is at Γ. It passes over one filled level for every 20 anions, and up to as many empty ones that are spread over fewer than ten atoms. The optical permittivity is from r²SCAN in VASP.", "check_against_measurements": {"summary": "Barriers for holes were compared with 18 photoemission values from three groups, mostly of simple oxides on GaN. A change of insulator within one group's values was 0.63 eV off, against 1.03 eV for predicting no change, but among the metal oxides alone it was hardly better than predicting no change. Barriers for electrons failed the same check (1.6 eV off, no better than no change), and oxynitrides, the interface's own dipole and the other properties are unchecked.", "properties": {"barrier for holes": {"bar": "missed, with an error in a change of 0.63 eV, where 0.5 was allowed and predicting no change gives 1.03", "least_change_taken_as_resolved": "0.65 eV"}}, "failed": {"barrier for electrons": "an error in a change of 1.63 eV, against a bar of 0.50 and 1.60 for predicting no change"}}, "known_limit": "Against 12 measured cases on GaN and SiC, ten of this method's conduction edges were within about 0.8 eV, as often high as low. MgO's was about 3 eV too low, and that of an oxide of Al and Ti 1.5 eV too high. So a change in the barrier for electrons between insulators was no better than predicting none.", "caveats": ["By our own rule, a cell is partly crystallised if its cations' strongest Bragg peak is over half a perfect crystal's. Glassy ones have 0.15 to 0.4 of it, and some lie between.", "The hybrid's gaps of these glasses can miss those of real films by about 2 eV either way. Silica's is 9.9 eV against a measured 8.9 (Afanas'ev and Stesmans, 2000), and MgO's barriers on GaN are 2.3 eV for holes and 0.1 for electrons, against a measured 1.2 and 2.8 (Supardan and colleagues, 2019)."], "quench_ps": 13.8, "partly_crystallised": true, "density_g_cm3": 6.276, "optical_permittivity_zz": 4.076, "gap_ev": {"r2scan": 3.589, "hse06": 4.568, "dielectric_dependent_pbe0": 5.263, "dielectric_dependent_pbe0_with_vibrations": 5.202}, "cations": {"La": {"anions_around": 6.5, "median_bond_angstrom": 2.458}, "Sn": {"anions_around": 5.857, "median_bond_angstrom": 2.088}}, "largest_force_left_ev_angstrom": 0.03, "structure_from_learned_potential": {"lattice_angstrom": [[11.395, 0.0, 0.0], [0.0, 11.395, 0.0], [0.0, 0.0, 11.395]], "sites_fractional": [["La", 0.3965, 0.2684, 0.5612], ["O", 0.2855, 0.4394, 0.5844], ["O", 0.0374, 0.3846, 0.5004], ["La", 0.407, 0.9486, 0.817], ["Sn", 0.6149, 0.7325, 0.945], ["O", 0.1649, 0.888, 0.4523], ["La", 0.9074, 0.9212, 0.5166], ["O", 0.9445, 0.7038, 0.247], ["O", 0.0663, 0.4327, 0.2115], ["O", 0.5426, 0.0899, 0.8728], ["O", 0.7846, 0.1164, 0.5524], ["La", 0.1872, 0.0848, 0.0517], ["O", 0.3555, 0.472, 0.2251], ["O", 0.8415, 0.9483, 0.0909], ["Sn", 0.8945, 0.9302, 0.9189], ["La", 0.7471, 0.7822, 0.2304], ["O", 0.4977, 0.6072, 0.0373], ["La", 0.4337, 0.9201, 0.1793], ["La", 0.4009, 0.5646, 0.713], ["O", 0.8231, 0.4556, 0.2991], ["O", 0.0657, 0.9846, 0.2305], ["La", 0.1666, 0.7801, 0.9029], ["O", 0.2714, 0.1069, 0.5642], ["O", 0.4811, 0.756, 0.8285], ["O", 0.7306, 0.8544, 0.8687], ["O", 0.548, 0.0896, 0.2034], ["O", 0.8177, 0.9671, 0.3296], ["La", 0.6626, 0.4573, 0.0175], ["La", 0.1554, 0.1143, 0.3844], ["La", 0.1307, 0.7827, 0.2635], ["La", 0.2014, 0.4549, 0.3856], ["Sn", 0.9183, 0.3292, 0.2187], ["O", 0.2728, 0.1234, 0.8455], ["O", 0.2855, 0.2678, 0.0573], ["La", 0.9262, 0.5778, 0.4481], ["O", 0.9214, 0.9404, 0.7348], ["O", 0.6758, 0.5916, 0.8409], ["La", 0.6612, 0.1112, 0.0359], ["La", 0.0936, 0.4543, 0.7087], ["La", 0.4166, 0.2702, 0.8846], ["O", 0.3062, 0.4511, 0.8582], ["O", 0.9764, 0.2646, 0.7115], ["O", 0.0209, 0.0961, 0.5398], ["La", 0.85, 0.7197, 0.74], ["O", 0.0465, 0.4512, 0.9149], ["O", 0.5085, 0.9941, 0.6321], ["O", 0.2212, 0.8867, 0.7077], ["O", 0.3614, 0.7378, 0.5614], ["La", 0.3689, 0.9368, 0.5009], ["La", 0.4156, 0.2513, 0.2205], ["O", 0.3014, 0.9122, 0.0051], ["O", 0.7818, 0.3616, 0.5217], ["O", 0.58, 0.6315, 0.2996], ["O", 0.7792, 0.1902, 0.2042], ["O", 0.3009, 0.0679, 0.2355], ["O", 0.7296, 0.3285, 0.8753], ["La", 0.2126, 0.4591, 0.0382], ["Sn", 0.1758, 0.7513, 0.5804], ["La", 0.5926, 0.7478, 0.5112], ["La", 0.6459, 0.4488, 0.3945], ["O", 0.819, 0.0919, 0.8963], ["O", 0.9599, 0.7557, 0.918], ["O", 0.7335, 0.851, 0.613], ["O", 0.3385, 0.7476, 0.2535], ["O", 0.77, 0.7, 0.4262], ["O", 0.1358, 0.6434, 0.434], ["O", 0.8982, 0.535, 0.6701], ["O", 0.8535, 0.4026, 0.068], ["O", 0.7463, 0.6574, 0.0629], ["O", 0.1867, 0.6443, 0.7256], ["La", 0.92, 0.276, 0.9144], ["La", 0.1148, 0.0651, 0.7203], ["La", 0.7003, 0.026, 0.7227], ["Sn", 0.9187, 0.2468, 0.5358], ["O", 0.5431, 0.2941, 0.0542], ["O", 0.0663, 0.9775, 0.9254], ["O", 0.5436, 0.9084, 0.376], ["O", 0.5394, 0.2697, 0.4037], ["O", 0.5902, 0.8534, 0.0747], ["O", 0.5865, 0.5487, 0.5664], ["La", 0.7057, 0.4314, 0.7022], ["La", 0.9467, 0.595, 0.0694], ["O", 0.9943, 0.7495, 0.586], ["La", 0.6552, 0.0928, 0.3801], ["O", 0.9964, 0.193, 0.1073], ["Sn", 0.9105, 0.0636, 0.209], ["Sn", 0.4405, 0.6204, 0.2], ["O", 0.5003, 0.3627, 0.7171], ["O", 0.1491, 0.6646, 0.0727], ["O", 0.2852, 0.2737, 0.3823], ["O", 0.9582, 0.2074, 0.3478]]}, "structure_after_r2scan": {"lattice_angstrom": [[11.473, -0.202, -0.023], [-0.202, 11.361, 0.006], [-0.023, 0.006, 11.404]], "sites_fractional": [["La", 0.3986, 0.2747, 0.5608], ["O", 0.2901, 0.4456, 0.5816], ["O", 0.0401, 0.3906, 0.5027], ["La", 0.4018, 0.9515, 0.831], ["Sn", 0.6066, 0.7212, 0.944], ["O", 0.1825, 0.889, 0.4492], ["La", 0.891, 0.9137, 0.5201], ["O", 0.9519, 0.7066, 0.2398], ["O", 0.073, 0.4343, 0.2033], ["O", 0.5355, 0.0853, 0.9007], ["O", 0.7851, 0.1152, 0.5578], ["La", 0.1826, 0.0859, 0.0539], ["O", 0.3639, 0.4809, 0.2208], ["O", 0.8353, 0.9497, 0.0941], ["Sn", 0.8864, 0.9294, 0.9228], ["La", 0.7582, 0.7755, 0.2264], ["O", 0.4936, 0.5784, 0.0191], ["La", 0.4322, 0.9262, 0.1845], ["La", 0.4029, 0.5674, 0.719], ["O", 0.8392, 0.4615, 0.2949], ["O", 0.0638, 0.9837, 0.2309], ["La", 0.1553, 0.7822, 0.9006], ["O", 0.2667, 0.1153, 0.5685], ["O", 0.4714, 0.7574, 0.8375], ["O", 0.7188, 0.8521, 0.8815], ["O", 0.5534, 0.0917, 0.1997], ["O", 0.8149, 0.9659, 0.3313], ["La", 0.6672, 0.4567, 0.0003], ["La", 0.1589, 0.1093, 0.3878], ["La", 0.1385, 0.7837, 0.2618], ["La", 0.2102, 0.4604, 0.3824], ["Sn", 0.925, 0.3288, 0.2188], ["O", 0.2704, 0.1221, 0.8487], ["O", 0.2854, 0.2718, 0.0568], ["La", 0.9306, 0.5786, 0.4571], ["O", 0.9063, 0.9341, 0.7386], ["O", 0.665, 0.5928, 0.8246], ["La", 0.6709, 0.14, 0.0401], ["La", 0.1031, 0.455, 0.7097], ["La", 0.4131, 0.2697, 0.8866], ["O", 0.294, 0.4447, 0.8471], ["O", 0.9862, 0.261, 0.709], ["O", 0.0167, 0.0891, 0.5374], ["La", 0.8382, 0.7185, 0.7423], ["O", 0.0474, 0.4521, 0.9155], ["O", 0.5027, 0.0383, 0.6481], ["O", 0.2229, 0.8907, 0.7062], ["O", 0.3663, 0.7406, 0.567], ["La", 0.3771, 0.9453, 0.5209], ["La", 0.4157, 0.2553, 0.2202], ["O", 0.2918, 0.9137, 0.0113], ["O", 0.7879, 0.3546, 0.5127], ["O", 0.5891, 0.6262, 0.295], ["O", 0.7833, 0.1922, 0.2215], ["O", 0.3012, 0.0714, 0.233], ["O", 0.7332, 0.3208, 0.8636], ["La", 0.2218, 0.4655, 0.0377], ["Sn", 0.1793, 0.7544, 0.5798], ["La", 0.5887, 0.7347, 0.4938], ["La", 0.6562, 0.4412, 0.378], ["O", 0.8163, 0.0901, 0.8967], ["O", 0.9511, 0.756, 0.919], ["O", 0.7105, 0.849, 0.616], ["O", 0.3436, 0.7405, 0.2454], ["O", 0.7823, 0.7141, 0.4275], ["O", 0.1371, 0.6446, 0.4363], ["O", 0.8913, 0.5382, 0.6699], ["O", 0.8488, 0.39, 0.0675], ["O", 0.747, 0.649, 0.0537], ["O", 0.1887, 0.6481, 0.7261], ["La", 0.9241, 0.2759, 0.9096], ["La", 0.113, 0.0642, 0.7186], ["La", 0.6946, 0.0259, 0.7276], ["Sn", 0.9251, 0.2446, 0.5335], ["O", 0.5446, 0.3027, 0.0567], ["O", 0.0581, 0.9817, 0.9225], ["O", 0.5342, 0.9172, 0.385], ["O", 0.5396, 0.2675, 0.4022], ["O", 0.5614, 0.791, 0.1039], ["O", 0.594, 0.5359, 0.5471], ["La", 0.705, 0.4247, 0.6893], ["La", 0.9501, 0.5877, 0.071], ["O", 0.9994, 0.7557, 0.5882], ["La", 0.6571, 0.096, 0.3831], ["O", 0.9908, 0.1905, 0.1059], ["Sn", 0.9109, 0.0627, 0.2141], ["Sn", 0.4574, 0.6313, 0.182], ["O", 0.4986, 0.3685, 0.7235], ["O", 0.1474, 0.6659, 0.0668], ["O", 0.2857, 0.278, 0.3809], ["O", 0.9704, 0.2098, 0.348]]}, "run_times": ["r²SCAN and HSE06 on the channel's crystal in our DFT code (4 atoms): 11 s on 16 vCPUs (Intel Xeon).", "melt, quench and vibrations of the glass with PET-MAD, 6 runs (91 atoms): 1,310 to 1,636 s each on 4 vCPUs (AMD EPYC).", "r²SCAN relaxation of the glass in our DFT code, 6 runs (91 atoms): 396 to 929 s each on 16 vCPUs (Intel Xeon).", "levels of the glass in our DFT code, once with HSE06 and twice with dielectric-dependent PBE0, 6 runs (91 atoms): 290 to 1,377 s each on 16 vCPUs (Intel Xeon).", "melt and quench of the insulator on the channel with PET-MAD, 10 runs (281 atoms): 1,137 to 1,614 s each on 16 vCPUs (AMD EPYC).", "r²SCAN relaxation of the stack in our DFT code, 10 runs (371 atoms): 678 to 2,433 s each on 16 vCPUs (AMD EPYC, Intel Xeon)."]}